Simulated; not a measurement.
{"series": "Pd adatoms at a B step (with a triangular microfacet) of metals' close-packed faces", "what_changes": "the substrate's metal", "about": "These values are gathered from the members' own records, and the series may have further members that aren't given here. A pair of members is compared in the methods that have both. The methods disagree on it if two put it in opposite orders, each by more than any stated margin, and it's otherwise too close to tell if one is within that margin. Signs are counted likewise. A percentage is null where the mean size is within the margin. Agreement between methods doesn't show that they're right.", "quantities": [{"quantity": "barrier for hopping along the step's foot, in eV"}, {"quantity": "Ehrlich–Schwoebel barrier, by a hop, in eV", "methods_and_checks": ["Plane-wave PAW in the DFT code. Sites and paths were searched on a learned potential that was corrected to each member's first method, and were converged in every semilocal one, while any hybrid's values are single points. The steps lie only four to six rows apart, and wider terraces weren't tried. That, the slab's thinness and its k-mesh can each move a small value by a large part of itself. An Ehrlich–Schwoebel barrier is the descent's saddle less that of the terrace's hop. Against 5 measured barriers along steps, r²SCAN+rVV10's median error is 35% (0.27 eV), and against 10 measured Ehrlich–Schwoebel barriers it is 0.15 eV (120% of their mean size), with 0.68 eV the worst. PBEsol's are 39% and 136%, and RPBE's 30% and 98%. Always guessing the median measured value would err by 18% and 0.05 eV (44%), so both miss our marks. It was noticed afterwards that one measured descent probably counts from a trap at the step's brink. Counted so, r²SCAN+rVV10's median error falls to 0.10 eV (85%), which still misses. Real steps have kinks, at which descent can be easier."], "members": [{"member": "Mg(0001)", "note": "Its own record lists a doubt, and the adatom is only metastable on the surface.", "PBEsol": 0.556, "RPBE": 0.514}, {"member": "Ti(0001)", "PBEsol": 1.118, "RPBE": 0.944}, {"member": "Co(0001)", "note": "Its own record lists a doubt.", "RPBE": 0.372}, {"member": "fcc Co(111)", "note": "Its own record lists a doubt.", "RPBE": 0.407}, {"member": "Ni(111)", "RPBE": 0.539}, {"member": "Cu(111)", "PBEsol": 0.715, "RPBE": 0.542}, {"member": "Zr(0001)", "note": "Its own record lists a doubt.", "PBEsol": 1.12, "RPBE": 0.971}, {"member": "Ru(0001)", "note": "Its own record lists a doubt.", "PBEsol": 0.402, "RPBE": 0.309}, {"member": "Rh(111)", "note": "Its own record lists a doubt.", "PBEsol": 0.492, "RPBE": 0.377}, {"member": "Pd(111)", "note": "Its own record lists a doubt.", "PBEsol": 0.586, "RPBE": 0.429}, {"member": "Ag(111)", "PBEsol": 0.637, "RPBE": 0.48}, {"member": "Hf(0001)", "note": "Its own record lists a doubt.", "PBEsol": 1.139, "RPBE": 0.975}, {"member": "Re(0001)", "PBEsol": 0.103, "RPBE": 0.027}, {"member": "Os(0001)", "PBEsol": 0.177, "RPBE": 0.122}, {"member": "Ir(111)", "note": "Its own record lists a doubt.", "PBEsol": 0.259, "RPBE": 0.197}, {"member": "Pt(111)", "note": "Its own record lists a doubt.", "PBEsol": 0.309, "RPBE": 0.211}, {"member": "Au(111)", "PBEsol": 0.421, "RPBE": 0.306}]}, {"quantity": "Ehrlich–Schwoebel barrier, by exchange, in eV", "methods_and_checks": ["Plane-wave PAW in the DFT code. Sites and paths were searched on a learned potential that was corrected to each member's first method, and were converged in every semilocal one, while any hybrid's values are single points. The steps lie only four to six rows apart, and wider terraces weren't tried. That, the slab's thinness and its k-mesh can each move a small value by a large part of itself. An Ehrlich–Schwoebel barrier is the descent's saddle less that of the terrace's hop. Against 5 measured barriers along steps, r²SCAN+rVV10's median error is 35% (0.27 eV), and against 10 measured Ehrlich–Schwoebel barriers it is 0.15 eV (120% of their mean size), with 0.68 eV the worst. PBEsol's are 39% and 136%, and RPBE's 30% and 98%. Always guessing the median measured value would err by 18% and 0.05 eV (44%), so both miss our marks. It was noticed afterwards that one measured descent probably counts from a trap at the step's brink. Counted so, r²SCAN+rVV10's median error falls to 0.10 eV (85%), which still misses. Real steps have kinks, at which descent can be easier."], "members": [{"member": "Mg(0001)", "note": "Its own record lists a doubt, and the adatom is only metastable on the surface.", "RPBE": -0.178}, {"member": "Ti(0001)", "PBEsol": 0.204, "RPBE": 0.264}, {"member": "Co(0001)", "note": "Its own record lists a doubt.", "RPBE": 0.147}, {"member": "fcc Co(111)", "note": "Its own record lists a doubt.", "RPBE": 0.114}, {"member": "Ni(111)", "RPBE": 0.199}, {"member": "Cu(111)", "PBEsol": 0.033, "RPBE": 0.039}, {"member": "Zr(0001)", "note": "Its own record lists a doubt.", "PBEsol": 0.19, "RPBE": 0.313}, {"member": "Ru(0001)", "note": "Its own record lists a doubt.", "PBEsol": 0.993, "RPBE": 0.971}, {"member": "Rh(111)", "note": "Its own record lists a doubt.", "PBEsol": 0.532, "RPBE": 0.528}, {"member": "Pd(111)", "note": "Its own record lists a doubt.", "PBEsol": 0.211, "RPBE": 0.183}, {"member": "Ag(111)", "PBEsol": 0.004, "RPBE": -0.018}, {"member": "Hf(0001)", "note": "Its own record lists a doubt.", "PBEsol": 0.435, "RPBE": 0.576}, {"member": "Pt(111)", "note": "Its own record lists a doubt.", "PBEsol": 0.554, "RPBE": 0.56}, {"member": "Au(111)", "PBEsol": 0.085, "RPBE": 0.057}]}, {"quantity": "energy at the step's foot, from the terrace, in eV", "methods_and_checks": ["Plane-wave PAW in the DFT code. Sites and paths were searched on a learned potential that was corrected to each member's first method, and were converged in every semilocal one, while any hybrid's values are single points. The steps lie only four to six rows apart, and wider terraces weren't tried. That, the slab's thinness and its k-mesh can each move a small value by a large part of itself. It is negative where the step's foot binds the adatom more strongly than the terrace does. It wasn't checked against measurements."], "members": [{"member": "Mg(0001)", "note": "Its own record lists a doubt, and the adatom is only metastable on the surface.", "PBEsol": -0.917, "RPBE": -0.746}, {"member": "Al(111)", "note": "Its own record lists a doubt, and the adatom is only metastable on the surface.", "PBEsol": -0.962, "RPBE": -0.75}, {"member": "Ti(0001)", "PBEsol": -0.222, "RPBE": -0.21}, {"member": "Co(0001)", "note": "Its own record lists a doubt.", "RPBE": -0.614}, {"member": "fcc Co(111)", "note": "Its own record lists a doubt.", "RPBE": -0.554}, {"member": "Ni(111)", "RPBE": -0.63}, {"member": "Cu(111)", "PBEsol": -0.88, "RPBE": -0.658}, {"member": "Zn(0001)", "note": "Its own record lists a doubt, and the adatom is only metastable on the surface."}, {"member": "Zr(0001)", "note": "Its own record lists a doubt.", "PBEsol": -0.294, "RPBE": -0.166}, {"member": "Ru(0001)", "note": "Its own record lists a doubt.", "PBEsol": -0.717, "RPBE": -0.509}, {"member": "Rh(111)", "note": "Its own record lists a doubt.", "PBEsol": -0.828, "RPBE": -0.584}, {"member": "Pd(111)", "note": "Its own record lists a doubt.", "PBEsol": -0.811, "RPBE": -0.573}, {"member": "Ag(111)", "PBEsol": -0.83, "RPBE": -0.586}, {"member": "Hf(0001)", "note": "Its own record lists a doubt.", "PBEsol": -0.348, "RPBE": -0.192}, {"member": "Re(0001)", "PBEsol": -0.68, "RPBE": -0.485}, {"member": "Os(0001)", "PBEsol": -0.699, "RPBE": -0.479}, {"member": "Ir(111)", "note": "Its own record lists a doubt.", "PBEsol": -0.784, "RPBE": -0.522}, {"member": "Pt(111)", "note": "Its own record lists a doubt.", "PBEsol": -0.716, "RPBE": -0.452}, {"member": "Au(111)"}]}, {"quantity": "adsorption energy at the step's foot, in eV", "methods_and_checks": ["Plane-wave PAW in the DFT code. Sites and paths were searched on a learned potential that was corrected to each member's first method, and were converged in every semilocal one, while any hybrid's values are single points. The steps lie only four to six rows apart, and wider terraces weren't tried. That, the slab's thinness and its k-mesh can each move a small value by a large part of itself. An adsorption energy is from the clean slab and the free atom, and is negative where the atom binds. Against 26 measured adsorption energies of metal atoms, nearly all on metals, r²SCAN+rVV10's median error is 26% (0.53 eV; always guessing the measured median gives 15%), and it binds too strongly in 21. That misses our mark of 10%."], "members": [{"member": "Mg(0001)", "note": "Its own record lists a doubt, and the adatom is only metastable on the surface.", "PBEsol": -4.974, "RPBE": -3.937}, {"member": "Al(111)", "note": "Its own record lists a doubt, and the adatom is only metastable on the surface.", "PBEsol": -5.652, "RPBE": -4.435}, {"member": "Ti(0001)", "PBEsol": -5.655, "RPBE": -4.467}, {"member": "Co(0001)", "note": "Its own record lists a doubt.", "RPBE": -3.447}, {"member": "fcc Co(111)", "note": "Its own record lists a doubt.", "RPBE": -3.409}, {"member": "Ni(111)", "RPBE": -3.285}, {"member": "Cu(111)", "PBEsol": -4.365, "RPBE": -3.177}, {"member": "Zn(0001)", "note": "Its own record lists a doubt, and the adatom is only metastable on the surface.", "PBEsol": -4.584, "RPBE": -3.468}, {"member": "Zr(0001)", "note": "Its own record lists a doubt.", "PBEsol": -5.631, "RPBE": -4.511}, {"member": "Ru(0001)", "note": "Its own record lists a doubt.", "PBEsol": -4.805, "RPBE": -3.561}, {"member": "Rh(111)", "note": "Its own record lists a doubt.", "PBEsol": -4.497, "RPBE": -3.233}, {"member": "Pd(111)", "note": "Its own record lists a doubt.", "PBEsol": -4.036, "RPBE": -2.78}, {"member": "Ag(111)", "PBEsol": -3.81, "RPBE": -2.654}, {"member": "Hf(0001)", "note": "Its own record lists a doubt.", "PBEsol": -5.86, "RPBE": -4.715}, {"member": "Re(0001)", "PBEsol": -5.124, "RPBE": -3.883}, {"member": "Os(0001)", "PBEsol": -5.014, "RPBE": -3.76}, {"member": "Ir(111)", "note": "Its own record lists a doubt.", "PBEsol": -4.766, "RPBE": -3.488}, {"member": "Pt(111)", "note": "Its own record lists a doubt.", "PBEsol": -4.272, "RPBE": -2.995}, {"member": "Au(111)", "PBEsol": -3.902, "RPBE": -2.68}], "agreement": {"margin": 0.02, "all methods": {"on_each_member's_sign": {"agree": 19, "disagree": 0}, "on_each_pair's_order": {"agree": 160, "disagree": 7, "too_close_to_tell": 4}}}}]}